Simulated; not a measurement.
{"formula": "YTa2Si2", "space_group": "I4/mmm", "property": "Bader charges", "method": {"name": "r²SCAN, with Bader's analysis of the density", "program": "our DFT code", "known_error": "In our tests on over 100 crystals, our DFT code's and VASP's mean charges of an element differed by 0.01 e in the median, and by about 0.3 e at most, in perchlorates, where our DFT code's match a calculation with all the electrons."}, "notes": ["A Bader charge is not an oxidation state: in a salt it's usually smaller, and in an alloy it also counts how the atoms share the space.", "Our own script averages the atoms' charges, and gives any maximum of the density on a bond between two like atoms of a non-metal or metalloid to those atoms.", "Electrons between the atoms, as in an electride, count as an atom's unless the density has a maximum there.", "The values leave out spin–orbit coupling."], "structure": {"cell": {"a": 4.012, "c": 11.608}, "sites": [["Y", "2a", 0, 0, 0], ["Ta", "4d", 0, 0.5, 0.25], ["Si", "4e", 0, 0, 0.3974]], "relaxed_in": "r²SCAN", "starting_structure": "a calculated one from the Open Quantum Materials Database"}, "values": {"mean_charges_e": {"Y": 1.7, "Ta": 0.51, "Si": -1.37}, "mean_basin_volumes_Å3": {"Y": 15.2, "Ta": 17.6, "Si": 21.5}}, "ground_state": {"method": "r²SCAN", "program": "our DFT code", "energy_above_hull_meV_per_atom": 56, "magnetic_order": "none"}, "run_times": {"this_property": ["Our DFT code, r²SCAN single point with Bader charges (5 atoms, 864 k-points): 12 s on 4 vCPUs (AMD EPYC)."]}}